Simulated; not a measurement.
{"formula": "HfS2", "space_group": "R-3m", "property": "spin–orbit splittings at the band edges", "method": {"name": "r²SCAN with spin–orbit coupling", "program": "dft", "known_error": "In our tests on 11 semiconductors with no atom heavier than tellurium, r²SCAN's split-off energies were typically 5% under the measured ones (in Carrier and Wei, arXiv:cond-mat/0403409), while its gaps are usually too narrow, and its spin splittings have had only one test against measurement (Sakano et al., arXiv:1205.3005)."}, "notes": ["The bands, and so the gap, were made self-consistent with spin–orbit coupling, with no atom moved.", "The crystal has an inversion, which with time reversal keeps every level twofold, so no band's spins are split.", "Coordinates of k are in the reciprocal axes of the conventional cell.", "The remaining notes are on the crystal's structure and ground state.", "The gap in r²SCAN+rVV10 is typically 20 to 30% too narrow, by our tests."], "structure": {"cell": {"a": 3.632, "c": 35.655}, "sites": [["Hf", "6c", 0, 0, 0.0824], ["S", "6c", 0, 0, 0.2106], ["S", "6c", 0, 0, 0.3755]], "relaxed_in": "r²SCAN+rVV10", "starting_structure": "a calculated one from the Alexandria database"}, "values": {"r²SCAN_gap_without_the_coupling_eV": 1.31, "r²SCAN_gap_with_the_coupling_eV": 1.31, "valence_top_at": "near k = (0.05, 0.04, 0.01)", "conduction_bottom_at": "zone-boundary point k = (0.5, 0, 0.5)", "valence_spin_splitting_meV": 0, "valence_spin_splitting_coefficient_α_eV_Å": 0, "conduction_spin_splitting_meV": 0, "conduction_spin_splitting_coefficient_α_eV_Å": 0}, "measured": ["Measured on HfS2 (CdI2-type layered hexagonal, P-3m1): band gap 2.01 eV (single crystal, 300 K, optical absorption).", "Measured on HfS2 (P-3m1): band gap 2.0 eV (indirect).", "Measured on HfS2 (1T, CdI2-type, P-3m1): band gap 1.99 eV (300 K, optical absorption)."], "ground_state": {"method": "r²SCAN+rVV10", "program": "dft", "energy_above_hull_meV_per_atom": 0, "magnetic_order": "none"}, "notes_on_the_results": {"notes": ["Without the coupling, neither edge is a threefold level that lies clear of the other bands, so no split-off energy is given."]}, "run_times": {"this_property": ["r²SCAN single point, 2 runs (6 atoms): 6 s (100 k-points) and 9 s (338 k-points) on 4 vCPUs (AMD EPYC).", "r²SCAN single point with band energies, 3 runs (6 atoms, 100 k-points): from 6 s (bands at 39 k-points) to 9 s (bands at 61 k-points) on 4 vCPUs (AMD EPYC), summing to 22 s.", "r²SCAN+SOC single point with band energies (6 atoms, 100 k-points, with a search for the band edges over many further k-points): 9 s on 16 vCPUs (AMD EPYC).", "Together these used 4.9 vCPU-minutes."]}}